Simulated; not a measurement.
{"formula": "Se3S2", "space_group": "Cc", "property": "piezoelectric response", "method": {"name": "r²SCAN+rVV10, from the Berry phases and stresses of strained cells, the Born charges and the vibrations at Γ, at 0 K, with the response to a field in r²SCAN", "program": "dft", "known_error": "In our tests of r²SCAN on three crystals like wurtzite, d₃₃ was 2 to 20% from the measured one, and a soft crystal's coefficients, or those whose electrons' and atoms' parts largely cancel, can be much further off."}, "notes": ["The coefficients are the independent ones of one domain, in Voigt's notation, with x along a and y in the plane of a and b. e is for a held strain, and d for a free crystal. Both change sign in the inverted crystal.", "The remaining notes are on the crystal's structure and ground state.", "The gap in r²SCAN+rVV10 is typically 20 to 30% too narrow, by our tests."], "caution": "Some of these results are doubtful; see the notes after them.", "values": {"largest_longitudinal_e_C_per_m2": 0.06, "largest_longitudinal_d_pC_per_N": null, "largest_shear_d_pC_per_N": null, "size_of_hydrostatic_d_pC_per_N": null, "largest_longitudinal_g_mV_m_per_N": null, "largest_thickness_coupling_k2_percent": 0.4, "largest_shear_thickness_coupling_k2_percent": null, "largest_clamped_film_e31f_C_per_m2": 0.11, "largest_harvesting_figure_GPa": 0.22, "e_C_per_m2": {"e11": -0.06, "e12": -0.03, "e13": -0.04, "e15": -0.02, "e24": -0.02, "e26": -0.01, "e31": 0.02, "e32": -0.02, "e33": -0.01, "e35": 0.05}, "d_pC_per_N": null, "elastic_constants_GPa": {"C11": 15.9, "C12": 6.1, "C13": 10.7, "C22": 7.2, "C23": 1.4, "C33": 22.1, "C44": 2.7, "C55": 2.9, "C66": 3.9, "C15": 0.4, "C25": 1.6, "C35": -0.1, "C46": 2.1}}, "structure": {"cell": {"a": 8.909, "b": 13.42, "c": 5.981, "beta": 114.75}, "sites": [["Se", "4a", 0, 0.0622, 0], ["Se", "4a", 0.1406, 0.3355, 0.477], ["Se", "4a", 0.368, 0.1548, 0.9423], ["S", "4a", 0.2218, 0.179, 0.5437], ["S", "4a", 0.3651, 0.4371, 0.1092]], "relaxed_in": "r²SCAN+rVV10", "starting_structure": "a calculated one from the Open Quantum Materials Database"}, "ground_state": {"method": "r²SCAN+rVV10", "program": "dft", "energy_above_hull_meV_per_atom": 121, "magnetic_order": "none"}, "notes_on_the_results": {"notes": ["The longitudinal e is largest in size along (x, y, z) = (1.00, 0.00, 0.05), at −0.06 C/m². Of that, −0.04 comes from the electrons with the atoms held, and −0.02 from the atoms' shifts.", "A plate's most nearly longitudinal thickness vibration has a coupling k² of up to 0.4%, with the plate's normal along a. Along it, the static permittivity with the cell held is 6.4, and the stiffness against stretching is 16 GPa. A shear thickness vibration's k² is too unsure to count as a result, since a small error in the forces would change it by more than a quarter.", "In a film that its substrate holds in the plane, the transverse coefficient e₃₁,f, which is the charge on its faces for a stretch in the plane, is up to 0.11 C/m² in size, with the film's normal along (x, y, z) = (−0.55, 0.00, 0.83). With that normal, e₃₁,f is +0.11 C/m² for a stretch along (x, y, z) = (0.83, 0.00, 0.55), against +0.01 for one across that. Of the +0.11, +0.04 comes from the electrons with the atoms held, and +0.07 from the atoms' shifts, to which the vibration at 240 cm⁻¹ (99% Se, by kinetic energy) gives +0.04. The harvesting figure e₃₁,f²/ε is up to 0.22 GPa, with the normal along (x, y, z) = (−0.56, 0.00, 0.83), where the film's relative permittivity is 5.8.", "The strain coefficients d are too unsure to count one by one, since together they would change by more than a quarter with C₁₁, C₂₂, … C₆₆ each 1 GPa stiffer and the vibrations stiffer by their likely error. Most of that change comes from the elastic constants. So stiffened, the largest longitudinal d would be 6.4 pC/N, a plate's largest voltage coefficient g would be 138 mV m/N and the largest shear coefficient would be 16.1 pC/N. The hydrostatic coefficient is too unsure to count as a result, since a small error in the forces would change it by more than a quarter.", "No total e here reaches 0.1 C/m², and two programs' values can differ by 0.02 C/m², so e and the figures that follow from it are rough.", "Those oversensitive figures came out as follows: the shear k² 1.9%, the largest longitudinal d 13.3 pC/N, a plate's largest g 290.4 mV m/N, the largest shear coefficient 32.1 pC/N and the hydrostatic coefficient 10.5 pC/N.", "The remaining notes are on the crystal's structure and ground state.", "The crystal's relaxation moved far from the starting structure."]}, "run_times": {"this_property": ["r²SCAN+rVV10 finite-difference Γ-point phonons with their ground state (10 atoms, 54 k-points): 84 s on 16 vCPUs (AMD EPYC).", "r²SCAN DFPT permittivity and Born charges with their ground state (10 atoms, 54 k-points, further k-points of its own for the field's response): 38 s on 16 vCPUs (AMD EPYC).", "r²SCAN+rVV10 single point with Berry-phase polarisation, 5 runs (10 atoms, 96 k-points): 20 to 21 s each on 4 vCPUs (AMD EPYC), summing to 1.7 min.", "r²SCAN+rVV10 single point with Berry-phase polarisation, 4 runs (10 atoms, 96 k-points): 12 to 24 s each on 16 vCPUs (AMD EPYC), summing to 64 s.", "Together these used 56 vCPU-minutes."]}}